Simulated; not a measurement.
{"formula": "C18H17NO4", "space_group": "P-1", "property": "relaxed structure and formation energy", "method": {"name": "r²SCAN+rVV10", "program": "dft", "known_error": "On molecular and organic crystals with hydrogen in our tests, none with a Hubbard U, it put 14 formation energies 0.1 eV per atom below their measured enthalpies, and made volumes 5% too small, on average. Its competing phases and elements may have used any of our builds. Put on one zero, their energies agreed within 0.13 meV per atom in nine of ten, but about one magnetic run in fifty ended in another state."}, "notes": ["The hull is built from a list of measured and predicted phases of these elements, in the same method. Most of those were relaxed by a learned potential and then loosely by DFT, which in a few left the potential's cell as it was.", "The formation energy leaves out zero-point energy, which matters with so much hydrogen.", "The cohesive energy is relative to free atoms, and not to free molecules.", "An organic compound can lie far above the hull and still keep, since its bonds change only over high barriers.", "The groups are judged by their atoms' distances, and leave out bonds to metals.", "A label such as C1 counts that element's sites, in the structure's order.", "The formation energy is relative to graphite, H₂ molecules, O₂ molecules and N₂ molecules.", "Our list of phases has no other structure of this formula, so none was compared.", "In a crystal of molecules, the gap in r²SCAN+rVV10 was typically 35 to 45% narrower than by G₀W₀ in our tests."], "values": {"formation_energy_eV_per_atom": -0.221, "energy_above_hull_meV_per_atom": 185, "cohesive_energy_eV_per_atom": 5.09, "band_gap_eV": 2.71, "gap_is_direct": true, "least_direct_gap_eV": 2.71, "density_g_per_cm3": 1.39, "volume_Å3_per_atom": 9.28, "magnetic_order": "none", "covalent_groups_of_non_metals_per_formula_unit": {"C18H17NO4": 1}, "dimensions_of_bonding": 0, "is_polar": false, "nearest_neighbours_Å": {"C–H": 1.08, "C–O": 1.21, "C–C": 1.35, "C–N": 1.36}, "neighbours": {"C1, C3, C6, C9 and C11": "1 H at 1.08 to 1.09 Å and 2 C at 1.35 to 1.43 Å (C–C–C 120 to 121°)", "C2, C5, C13 and C17": "3 C at 1.38 to 1.48 Å", "C4 and C14": "1 H at 1.08 Å, 1 C at 1.35 to 1.38 Å and 1 N at 1.36 to 1.38 Å (C–C–N 108 to 120°)", "C7": "2 C at 1.39 and 1.43 Å and 1 N at 1.40 Å", "C8 and C12": "3 H at 1.09 Å and 1 C at 1.51 Å", "C10 and C16": "2 H at 1.09 Å (108 to 109° apart), 1 O at 1.45 Å and 1 C at 1.51 Å (O–C–C 107 to 108°)", "C15 and C18": "2 O at 1.21 to 1.34 Å and 1 C at 1.45 to 1.48 Å", "H1, H2, H3, H4, H5, H6, H7, H8, H9, H10, H11, H12, H13, H14, H15, H16 and H17": "1 C at 1.08 to 1.09 Å", "O1 and O3": "1 C at 1.21 to 1.22 Å", "O2 and O4": "2 C at 1.34 to 1.45 Å (116 to 117° apart)", "N": "3 C (1 at 1.36, 1 at 1.38 and 1 at 1.40 Å)"}, "lowest_mixture_of_other_formulas": [{"formula": "C", "share_of_atoms": 0.412}, {"formula": "H2O", "space_group": "R-3", "share_of_atoms": 0.225, "formation_energy_eV_per_atom": -1.067, "structure_is_from": "the Materials Project"}, {"formula": "CH4", "space_group": "I-43m", "share_of_atoms": 0.188, "formation_energy_eV_per_atom": -0.258, "structure_is_from": "the Materials Project"}, {"formula": "NH3·H2O", "space_group": "Pbca", "share_of_atoms": 0.175, "formation_energy_eV_per_atom": -0.675}], "energy_above_that_mixture_meV_per_atom": 185}, "structure": {"cell": {"a": 7.335, "b": 9.71, "c": 11.217, "alpha": 92.06, "beta": 98.57, "gamma": 109.35}, "sites": [["C", "2i", 0.0122, 0.3919, 0.1667], ["C", "2i", 0.0377, 0.3734, 0.2908], ["C", "2i", 0.0661, 0.7739, 0.541], ["C", "2i", 0.073, 0.3263, 0.5397], ["C", "2i", 0.0904, 0.753, 0.6675], ["C", "2i", 0.1357, 0.7108, 0.9137], ["C", "2i", 0.1862, 0.4779, 0.3784], ["C", "2i", 0.1663, 0.0329, 0.1711], ["C", "2i", 0.2406, 0.8555, 0.7505], ["C", "2i", 0.2091, 0.0322, 0.3066], ["C", "2i", 0.263, 0.8345, 0.8723], ["C", "2i", 0.2528, 0.3453, 0.9141], ["C", "2i", 0.335, 0.6093, 0.3731], ["C", "2i", 0.343, 0.5625, 0.57], ["C", "2i", 0.3883, 0.6831, 0.2643], ["C", "2i", 0.3837, 0.2694, 0.872], ["C", "2i", 0.4321, 0.6619, 0.4934], ["C", "2i", 0.4158, 0.1957, 0.472], ["H", "2i", 0.0988, 0.3171, 0.6359], ["H", "2i", 0.1083, 0.4877, 0.1332], ["H", "2i", 0.0694, 0.9247, 0.1307], ["H", "2i", 0.0773, 0.0114, 0.3476], ["H", "2i", 0.1625, 0.8723, 0.5112], ["H", "2i", 0.1529, 0.697, 1.0097], ["H", "2i", 0.0961, 0.1132, 0.1461], ["H", "2i", 0.1208, 0.3284, 0.8475], ["H", "2i", 0.2071, 0.3021, 0.9974], ["H", "2i", 0.2781, 0.9515, 0.3329], ["H", "2i", 0.3376, 0.9508, 0.7165], ["H", "2i", 0.3307, 0.4632, 0.9327], ["H", "2i", 0.3018, 0.0586, 0.1337], ["H", "2i", 0.3066, 0.1524, 0.8465], ["H", "2i", 0.378, 0.9143, 0.9364], ["H", "2i", 0.3723, 0.5634, 0.667], ["H", "2i", 0.5113, 0.2819, 0.9409], ["O", "2i", 0.297, 0.7494, 0.2062], ["O", "2i", 0.3451, 0.1765, 0.3532], ["O", "2i", 0.3625, 0.1039, 0.5427], ["O", "2i", 0.4509, 0.3361, 0.7657], ["N", "2i", 0.1962, 0.4514, 0.5008]], "relaxed_in": "r²SCAN+rVV10", "before_relaxation": {"source": "a measured one from the Crystallography Open Database", "space_group": "P-1", "cell": {"a": 7.596, "b": 9.92, "c": 11.451, "alpha": 92.27, "beta": 98.09, "gamma": 109.42}, "sites": [["C", "2i", 0.0192, 0.3893, 0.1685], ["C", "2i", 0.0451, 0.3737, 0.2896], ["C", "2i", 0.0551, 0.7675, 0.5444], ["C", "2i", 0.0762, 0.3301, 0.5331], ["C", "2i", 0.0777, 0.7493, 0.6682], ["C", "2i", 0.1211, 0.7117, 0.9084], ["C", "2i", 0.1889, 0.4781, 0.3752], ["C", "2i", 0.204, 0.0485, 0.1808], ["C", "2i", 0.2202, 0.8505, 0.7491], ["C", "2i", 0.2389, 0.0434, 0.311], ["C", "2i", 0.2418, 0.8317, 0.8674], ["C", "2i", 0.2526, 0.331, 0.9012], ["C", "2i", 0.3322, 0.6075, 0.3698], ["C", "2i", 0.3374, 0.5631, 0.5612], ["C", "2i", 0.3837, 0.6779, 0.2618], ["C", "2i", 0.3882, 0.27, 0.867], ["C", "2i", 0.4239, 0.6597, 0.4871], ["C", "2i", 0.4292, 0.2, 0.4768], ["H", "2i", 0.0872, 0.3165, 0.6134], ["H", "2i", 0.0985, 0.4696, 0.1397], ["H", "2i", 0.118, 0.9571, 0.1444], ["H", "2i", 0.1213, 0.0219, 0.3423], ["H", "2i", 0.1342, 0.8496, 0.5176], ["H", "2i", 0.1356, 0.6996, 0.9889], ["H", "2i", 0.1499, 0.1215, 0.1627], ["H", "2i", 0.1506, 0.3143, 0.8364], ["H", "2i", 0.2038, 0.2868, 0.9684], ["H", "2i", 0.293, 0.9696, 0.3305], ["H", "2i", 0.3012, 0.9316, 0.7222], ["H", "2i", 0.3134, 0.4324, 0.9214], ["H", "2i", 0.3213, 0.0702, 0.151], ["H", "2i", 0.3286, 0.1671, 0.8481], ["H", "2i", 0.3374, 0.8996, 0.9202], ["H", "2i", 0.3691, 0.5715, 0.6433], ["H", "2i", 0.4925, 0.2873, 0.9317], ["O", "2i", 0.2973, 0.7384, 0.2029], ["O", "2i", 0.3689, 0.1826, 0.3609], ["O", "2i", 0.373, 0.1096, 0.5436], ["O", "2i", 0.4576, 0.337, 0.7638], ["N", "2i", 0.1977, 0.4529, 0.4944]]}}, "measured": ["Measured at 297 K: a = 7.596 Å, b = 9.920 Å, c = 11.451 Å, α = 92.27°, β = 98.09° and γ = 109.42° (Acta Crystallographica E, 2006; COD 2209732). The relaxed volume is 7.5% smaller. In the measured cell, the relaxed fractional coordinates put every atom but H within 0.28 Å of its measured place, and every H within 0.41 Å. A measured place of H is often rough, above all where it was found with X-rays, which hardly see H and put it too near the atom that it is bonded to."], "notes_on_the_results": {"notes": ["DFT reaches this structure both by itself and after a learned potential has taken the relaxation's first steps. No distortion of lower symmetry was looked for, except any that an order of spins or orbitals brings, so the crystal may be unstable against one.", "Its volume ends 7% smaller than in the measured structure from which it began. The calculation leaves out thermal and zero-point expansion.", "The strongest bonds, judged by their lengths, form separate C₁₈H₁₇O₄N groups, and the shortest contact between those is H–O at 2.22 Å. Between atoms other than H it is C–O at 3.22 Å.", "No moments survive from a start with parallel spins.", "The band gap is direct, at the zone-boundary point k = (0.5, −0.5, 0). Here k is in the reciprocal axes of the conventional cell."]}, "run_times": {"relaxation_and_ground_state": ["The learned potential PET-MAD, first guess at the structure, which DFT may not use (80 atoms): 48 s on 4 vCPUs (AMD EPYC).", "r²SCAN+rVV10 single point, 2 runs (80 atoms, 12 k-points, spin-polarised): 23 to 25 s each on 16 vCPUs (Intel Xeon).", "r²SCAN+rVV10 relaxation, 3 runs (80 atoms): from 50 s (60 k-points, 2 steps) to 61 s (12 k-points, 14 steps) on 16 vCPUs (Intel Xeon), summing to 2.8 min.", "r²SCAN+rVV10 single point with band energies, 2 runs (80 atoms, 12 k-points): 29 s (bands at 24 k-points) and 58 s (bands at 67 k-points) on 16 vCPUs (Intel Xeon).", "Together these used 84 vCPU-minutes."]}}